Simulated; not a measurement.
{"formula": "ZnNiF5", "space_group": "C2/c", "property": "altermagnetism and spin splitting", "method": {"name": "r²SCAN+U (U = 2.4 eV on Ni)", "program": "dft", "known_error": "Its classing of a given order agreed with a second analysis for all 137 antiferromagnets in our tests, so it is as sure as the calculated order and structure."}, "notes": ["In the calculated order, spins are opposed in all of the Ni–Ni pairs at 3.75 Å and in none at 5.06 Å. The real crystal's pattern can be another.", "The remaining notes are on the crystal's structure and ground state.", "In our tests on five chlorides and bromides, the gap in r²SCAN with a U was up to 1.5 eV too narrow. We have tested no fluoride, whose gap may be several eV too narrow.", "r²SCAN+U can choose the wrong magnetic order, or give one to a crystal that really has none."], "values": {"is_altermagnet": false, "largest_spin_moment_within_a_sphere_μB": 0.97, "best_other_order_less_best_altermagnet_meV_per_magnetic_atom": -2.0}, "structure": {"cell": {"a": 8.379, "b": 5.846, "c": 7.504, "beta": 117.64}, "sites": [["Zn", "4e", 0, 0.4667, 0.25], ["Ni", "4a", 0, 0, 0], ["F", "4e", 0, 0.123, 0.25], ["F", "8f", 0.0352, 0.2993, 0.9596], ["F", "8f", 0.239, 0.0482, 0.64]], "relaxed_in": "r²SCAN+U (U = 2.4 eV on Ni)", "starting_structure": "a calculated one from the Materials Project"}, "ground_state": {"method": "r²SCAN+U", "program": "dft", "energy_above_hull_meV_per_atom": 31, "magnetic_order": "antiferromagnetic"}, "notes_on_the_results": {"notes": ["It isn't an altermagnet, since a translation takes one spin's atoms to the other's, which makes the two spins' bands the same at every k-point. Of the orders that were searched, the best altermagnet lies 2 meV per Ni higher. That compares the best order of each sort on the structure and k-points of the search's rougher runs, and so leaves out what each gains by relaxing."]}}